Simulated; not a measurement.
{"formula": "TbAu2In", "space_group": "Fm-3m", "property": "plasma frequency and Fermi velocity", "method": {"name": "r²SCAN", "program": "Our DFT code and BoltzTraP2 26.3.1", "known_error": "In our tests on 28 metals, its plasma frequencies missed the measured ones by 13% in the median and were mostly too high, most of all in the magnets Fe and FeSn, at 1.7 and 2.6 times the measured."}, "notes": ["BoltzTraP2 interpolated the bands from 560 irreducible k-points. The sums over the Fermi surface are at 300 K, without spin–orbit coupling. The plasma frequency is Drude's, unscreened. All electrons are taken to have one mean free path λ, which isn't calculated. Correlations that make electrons heavier are left out.", "The remaining notes are on the crystal's structure and ground state.", "Tb is calculated as trivalent, with its 4f electrons held in the core, so their moment and levels are left out. Its PAW file is pslibrary's, regenerated with an added f projector that was set by agreement with VASP.", "The ground state's values with spin–orbit coupling are our DFT code's without it, plus the changes that VASP finds in r²SCAN, since our DFT code can't add it with our PAW files that hold 4f electrons in the core."], "structure": {"cell": {"a": 6.953}, "sites": [["Tb", "4a", 0, 0, 0], ["Au", "8c", 0.25, 0.25, 0.25], ["In", "4b", 0.5, 0.5, 0.5]], "relaxed_in": "r²SCAN", "starting_structure": "a measured one from the Crystallography Open Database"}, "values": {"plasma_frequency_eV": 6.43, "rms_fermi_velocity_1e5_m_per_s": 9.41, "resistivity_times_mean_free_path_1e-16_ohm_m2": 11.8}, "ground_state": {"method": "r²SCAN", "program": "our DFT code", "energy_above_hull_meV_per_atom": 0, "magnetic_order_without_4f_moments": "none"}, "notes_on_the_results": {"notes": ["On their own k-mesh, these sums have 0.37 states per eV and atom at the Fermi level."]}, "run_times": {"this_property": ["Our DFT code, r²SCAN single point with band energies, 7 runs (4 atoms, 8×8×8 k-mesh): from 6 s (bands at 45 k-points) to 18 s (bands at 220 k-points) on 4 vCPUs, summing to 76 s.", "BoltzTraP2, band interpolation and Boltzmann transport, 4 runs (4 atoms, 4 bands): from 8 s (45 irreducible k-points) to 18 s (560 irreducible k-points) on 4 vCPUs (AMD EPYC), summing to 45 s.", "Together these used 8.1 vCPU-minutes."]}}